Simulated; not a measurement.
{"formula": "Rb3Sr(PO4)2", "space_group": "C2/m", "property": "electric field gradients and quadrupole couplings", "method": {"name": "r²SCAN", "program": "dft", "known_error": "In our tests on 74 crystals, none a known magnet or with a U, 83 quadrupole couplings lay typically 10% from the measured ones, but small ones can be far off, and in four salts with nearly degenerate d orbitals Fe's Mössbauer splittings were mostly 1.6 to 3 times too large."}, "notes": ["The gradients are for atoms at rest. Vzz is the tensor's principal value of largest size. A coupling is the size of eQVzz/h, for the isotope's tabulated quadrupole moment Q (Stone, IAEA, INDC(NDS)-0833, 2021). A site's number counts its element's sites in the structure's order.", "The gradients are those of the magnetic state, whose order, uneven filling of the orbitals or slight distortion can give a site a gradient or an asymmetry that the structure's symmetry forbids. Where it makes a site's atoms differ, the largest is given. An NQR line leaves out the hyperfine field of that order, which would split it.", "The remaining notes are on the crystal's structure and ground state.", "r²SCAN can choose the wrong magnetic order, or give one to a crystal that really has none."], "caution": "Some of these results are doubtful; see the notes after them.", "values": {"sites": {"Rb1": {"Vzz_1e21_V_per_m2": 4.57, "asymmetry": 0.63, "Vzz_axis": "at 72° to its shortest bond (to O)", "isotope": "87Rb", "quadrupole_coupling_size_MHz": 14.8, "highest_NQR_line_MHz": 7.84}, "Rb2": {"Vzz_1e21_V_per_m2": 3.21, "asymmetry": 0.16, "Vzz_axis": "at 49° to its shortest bond (to O)", "isotope": "87Rb", "quadrupole_coupling_size_MHz": 10.4, "highest_NQR_line_MHz": 5.21}, "Sr": {"Vzz_1e21_V_per_m2": 2.17, "asymmetry": 0.35, "isotope": "87Sr", "quadrupole_coupling_size_MHz": 16.0, "highest_NQR_line_MHz": 2.64}, "P": {"Vzz_1e21_V_per_m2": 0.71, "asymmetry": 0.01}, "O1": {"Vzz_1e21_V_per_m2": 7.0, "asymmetry": 0.81, "isotope": "17O", "quadrupole_coupling_size_MHz": 4.33, "highest_NQR_line_MHz": 1.18}, "O2": {"Vzz_1e21_V_per_m2": -10.0, "asymmetry": 0.4, "isotope": "17O", "quadrupole_coupling_size_MHz": 6.19, "highest_NQR_line_MHz": 1.8}, "O3": {"Vzz_1e21_V_per_m2": 7.86, "asymmetry": 0.17, "isotope": "17O", "quadrupole_coupling_size_MHz": 4.86, "highest_NQR_line_MHz": 1.45}}}, "structure": {"cell": {"a": 10.368, "b": 5.932, "c": 7.745, "beta": 96.09}, "sites": [["Rb", "2a", 0, 0, 0], ["Rb", "4i", 0.3273, 0, 0.2993], ["Sr", "2c", 0, 0, 0.5], ["P", "4i", 0.3485, 0, 0.7537], ["O", "4i", 0.1996, 0, 0.7127], ["O", "4i", 0.3743, 0, 0.9553], ["O", "8j", 0.093, 0.2875, 0.3212]], "relaxed_in": "r²SCAN", "starting_structure": "a calculated one from the Alexandria database"}, "ground_state": {"method": "r²SCAN", "program": "dft", "energy_above_hull_meV_per_atom": 44, "magnetic_order": "ferromagnetic", "kind_of_order_is_decided_in_this_method": false}, "notes_on_the_results": {"notes": ["Where the asymmetry is near 1, Vzz's sign and axis say little.", "The remaining notes are on the crystal's structure and ground state.", "The crystal's relaxation began in space group P-3m1 with 14 atoms in the primitive cell, and didn't keep that symmetry.", "The magnetic order is undecided, since the lowest states are too close to rank with confidence.", "The gap depends on the order: in r²SCAN and on the same k-points, another state, with opposed spins and no net moment, has a gap that is 0.12 eV wider.", "Where a spin is spread over several atoms, as here, the gap in r²SCAN was typically about half of HSE06's in our tests."]}, "run_times": {"this_property": ["r²SCAN single point with electric field gradients (28 atoms, 192 k-points, spin-polarised): 2.0 min on 16 vCPUs (Intel Xeon)."]}}